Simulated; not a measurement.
{"material": "bilayer SnO", "family": "bilayers of layered halides, oxides and other crystals", "design": {"layer": "SnO"}, "joint": "bilayer SnO", "method": "Two layers in vacuum, at 0 K, with their atoms and lattice relaxed in r²SCAN+rVV10 (PAW, 500 eV, and 700 eV for the lattice). They are also pressed up to 1.2 Å closer and relaxed again, and the lower minimum is kept. Stiffnesses are those between the layers' centres of mass, with each plane of atoms free to move as a whole, and that for shear is the mean of two directions. The parted layers keep the joint's lattice. Where a crystal has two unlike gaps that alternate, only one is calculated. Band gaps are found on a k-mesh, where any spin–orbit shift is r²SCAN's, and any shift to HSE06 is interpolated from a mesh that may be coarser. Energies and forces have no spin–orbit coupling or dipole correction. No other stacking, magnetic order or charge-density wave is sought.", "check_against_measurements": {"summary": "The gap was compared with those of 43 bulk crystals (Crystallography Open Database), 36 of them with halogens outermost. On the 40 that gave a value it was 0.02 Å too wide on average, and 0.11 Å off in a change between two of them, against 1.0 Å for predicting none. Only three had gaps under 2 Å, which came out about 0.16 Å too narrow, and without them the error is 0.09 Å against 0.46. All but one had at most 8 atoms in a layer's cell, as only half of the list does. The comparison leaves out hydroxides, which are unchecked, and five layers with pnictogens outermost that had been compared earlier, one of which was 1.1 Å wider than its bulk crystal. The stiffnesses were compared with 13 crystals' each, nearly all from a bulk crystal's elastic constants or vibrations, which needn't be a bilayer's. A change in the shear stiffness was off by a factor of 2.3, against 2.7 for predicting none, and one in the normal stiffness by a factor of 2.6, which is no better than predicting none. Without that same pnictogen the factors are 1.5 and 1.9. The work of separation is unchecked.", "properties": {"gap between the layers": {"bar": "met", "least_change_taken_as_resolved": "0.35 Å"}}, "failed": {"normal stiffness": "an error in a change of 0.96 in the logarithm, against a bar of 0.25 and 0.88 for predicting no change"}}, "start": "The layers began as they lie in a measured crystal, of space group 129 (the Crystallography Open Database's entry 1100021; Izumi, Journal of Solid State Chemistry, 1981). Their gap began at 2.55 Å. Once relaxed, they were pressed 1.2 Å closer and relaxed again, which led to the same energy, within 0.002 J/m².", "spins": "The calculation has no spin polarisation.", "k_mesh": [14, 14], "values": {"normal_stiffness_GPa_per_nm": 84.5, "breathing_mode_per_cm": 38.9, "breathing_mode_share_of_rigid_motion": 1.0, "shear_stiffness_GPa_per_nm": 71.6, "shear_modes_per_cm": [35.8, 35.8], "gap_between_outermost_nuclei_angstrom": 2.491, "nearest_atoms": "Sn–Sn", "nearest_distance_angstrom": 3.65, "work_of_separation_J_per_m2": 0.475, "rigid_pull_angstrom_and_J_per_m2": [[-0.3605, 0.0848], [-0.1805, 0.0175], [-0.0005, 0.0], [0.1795, 0.0118], [0.3595, 0.0388], [0.5395, 0.0725], [0.7195, 0.1082], [0.8995, 0.1433], [1.0795, 0.1768]], "one_layer_as_it_lies_in_the_joint": {"method": "HSE06 plus r²SCAN's spin–orbit shift", "band_gap_eV": 4.05}, "bilayer": {"method": "HSE06 plus r²SCAN's spin–orbit shift", "band_gap_eV": 1.51}}, "structure_before_relaxing": {"lattice_angstrom": [[3.799, 0.0, 0.0], [0.0, 3.799, 0.0], [0.0, 0.0, 21.6]], "symbols": ["Sn", "O", "O", "Sn", "Sn", "O", "O", "Sn"], "positions_angstrom": [[1.9, 0.0, 9.526], [1.9, 1.9, 8.38], [0.0, 0.0, 8.38], [0.0, 1.9, 7.233], [1.9, 0.0, 14.367], [1.9, 1.9, 13.22], [0.0, 0.0, 13.22], [0.0, 1.9, 12.074]], "layer": [0, 0, 0, 0, 1, 1, 1, 1]}, "structure": {"lattice_angstrom": [[3.7733, 0.0, 0.0], [0.0, 3.7733, 0.0], [0.0, 0.0, 21.6]], "symbols": ["Sn", "O", "O", "Sn", "Sn", "O", "O", "Sn"], "positions_angstrom": [[1.887, 0.0, 9.555], [1.887, 1.887, 8.396], [0.0, 0.0, 8.396], [0.0, 1.887, 7.232], [1.887, 0.0, 14.369], [1.887, 1.887, 13.204], [0.0, 0.0, 13.204], [0.0, 1.887, 12.046]], "layer": [0, 0, 0, 0, 1, 1, 1, 1]}, "run_times": ["r²SCAN+rVV10 relaxation of the lattice in the DFT code, 2 runs (8 atoms): 28 to 70 s each on 16 vCPUs (AMD EPYC).", "r²SCAN+rVV10 relaxation (8 atoms): 7 s on 16 vCPUs (Intel Xeon).", "r²SCAN+rVV10 relaxation, 2 runs (4 atoms): 30 to 31 s each on 4 vCPUs (Intel Xeon).", "r²SCAN+rVV10 single points, 6 runs (8 atoms): 21 to 111 s each on 16 vCPUs (AMD EPYC, Intel Xeon).", "r²SCAN+rVV10 band edges, 4 runs (4 to 8 atoms): 5 to 9 s each on 16 vCPUs (Intel Xeon).", "r²SCAN spin–orbit band edges, 2 runs (4 to 8 atoms): 8 to 19 s each on 16 vCPUs (AMD EPYC).", "HSE06 band edges, 2 runs (4 to 8 atoms): 12 to 29 s each on 16 vCPUs (AMD EPYC, Intel Xeon)."]}